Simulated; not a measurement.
{"formula": "ZrMo2O8", "space_group": "P-3m1", "property": "a calculation that gave no result", "of": {"calculation": "band gap's change with temperature"}, "method": {"name": "the non-adiabatic theory of Allen, Heine and Cardona, with r²SCAN's electrons and harmonic phonons from displaced atoms in a supercell", "program": "VASP 6.6.1, and our DFT code for the ground state and the response to a field"}, "notes": ["The remaining notes are on the crystal's structure and ground state.", "In a wide-gap oxide of Ti, V, Nb, Ta, Mo or W, the gap in r²SCAN+rVV10 is typically 0 to 15% below the measured edge of absorption, by our tests."], "caution": "The crystal's structure or ground state is in some doubt; see the notes after the results.", "structure": {"cell": {"a": 5.922, "c": 5.526}, "sites": [["Zr", "1a", 0, 0, 0], ["Mo", "2d", "1/3", "2/3", 0.3111], ["O", "2d", "1/3", "2/3", 0.6188], ["O", "6i", 0.1677, 0.8323, 0.2109]], "relaxed_in": "r²SCAN+rVV10", "starting_structure": "a calculated one from the Materials Project"}, "ground_state": {"method": "r²SCAN+rVV10", "program": "our DFT code", "energy_above_hull_meV_per_atom": 33, "magnetic_order": "none"}, "notes_on_the_results": {"notes": ["In r²SCAN it has an imaginary phonon, of 5i meV, away from Γ, so there are no harmonic vibrations to average over. So soft a mode depends on the functional and the meshes, and needn't mean that the crystal distorts. That phonon's wave vector is (0.333, 0.333, 0.5), in the reciprocal axes of the cell that is given.", "The vibrations are calculated without rVV10, in the cell that was relaxed with it, so this may come from the calculation and not from the crystal.", "The remaining notes are on the crystal's structure and ground state.", "The crystal lies 33 meV per atom above another structure of this formula, a measured one (COD 1540280) in space group C2/c."]}, "run_times": {"this_calculation": ["Our DFT code, r²SCAN single point (11 atoms, 4×4×4 k-mesh): 7 s on 4 vCPUs (AMD EPYC).", "Our DFT code, r²SCAN DFPT permittivity and Born charges with their ground state (11 atoms, 4×4×4 k-mesh, further k-points of its own for the field's response): 8 s on 16 vCPUs (Intel Xeon).", "The learned potential PET-OMAD, relaxation (11 atoms): 18 s on 4 vCPUs (Intel Xeon).", "The learned potential PET-MAD, relaxation, and quasi-harmonic phonons in supercells (11-atom unit cell): 1.9 min on 4 vCPUs (Intel Xeon)."]}}